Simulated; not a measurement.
{"formula": "Ti3PdN", "space_group": "Pm-3m", "property": "relaxed structure and formation energy", "method": {"name": "r²SCAN", "program": "dft", "known_error": "On compounds other than oxides and halides in our tests, it missed measured formation enthalpies by 0.06 eV per atom and volumes by 1.6% on average. Its competing phases and elements may have used any of our builds. Put on one zero, their energies agreed within 0.13 meV per atom in nine of ten, but about one magnetic run in fifty ended in another state."}, "notes": ["A learned potential took the relaxation's first steps, and DFT finished it. No distortion of lower symmetry was looked for, except any that an order of spins or orbitals brings, so the crystal may be unstable against one.", "The hull is built from a list of measured and predicted phases of these elements, in the same method. Most of those were relaxed by a learned potential and then loosely by DFT, which in a few left the potential's cell as it was.", "In our tests the cohesive energies of 22 transition metals missed by 0.4 eV per atom on average, and a compound carries its elements' errors in proportion.", "The states at the Fermi level are averaged over about 0.1 eV."], "structure": {"cell": {"a": 4.091}, "sites": [["Ti", "3c", 0, 0.5, 0.5], ["Pd", "1a", 0, 0, 0], ["N", "1b", 0.5, 0.5, 0.5]], "relaxed_in": "r²SCAN", "before_relaxation": {"source": "a calculated one from the Alexandria database", "space_group": "Pm-3m", "cell": {"a": 4.113}, "sites": [["Ti", "3c", 0, 0.5, 0.5], ["Pd", "1a", 0, 0, 0], ["N", "1b", 0.5, 0.5, 0.5]]}}, "values": {"formation_energy_eV_per_atom": -1.108, "energy_above_hull_meV_per_atom": 15, "cohesive_energy_eV_per_atom": 5.7, "band_gap_eV": 0.0, "states_at_fermi_level_per_eV_per_atom": 0.43, "unenhanced_sommerfeld_coefficient_mJ_per_K2_per_mol_of_atoms": 1.01, "density_g_per_cm3": 6.4, "volume_Å3_per_atom": 13.69, "magnetic_order": "none", "dimensions_of_bonding": 3, "is_polar": false, "nearest_neighbours_Å": {"Ti–N": 2.05, "Ti–Pd": 2.89}, "neighbours": {"Ti": "2 N at 2.05 Å (180° apart), 8 Ti at 2.89 Å and 4 Pd at 2.89 Å", "Pd": "12 Ti at 2.89 Å [cuboctahedron]", "N": "6 Ti at 2.05 Å [NTi₆ octahedron]"}, "lowest_mixture_of_other_formulas": [{"formula": "Ti4Pd2N", "space_group": "Fd-3m", "share_of_atoms": 0.7, "formation_energy_eV_per_atom": -0.945, "structure_is_by_analogy": true}, {"formula": "Ti2N", "space_group": "P4_2/mnm", "share_of_atoms": 0.3, "formation_energy_eV_per_atom": -1.458, "structure_is_from": "the Materials Project"}], "energy_above_that_mixture_meV_per_atom": -9}, "notes_on_the_results": {"notes": ["The formation energy is relative to ω-Ti (lower in r²SCAN than its usual form), fcc Pd (ferromagnetic in r²SCAN, unlike the real metal; the moments lower that metal by about 10 meV per Pd atom) and N₂ molecules.", "The crystal lies 15 meV per atom above another structure of this formula, one from Alexandria in space group Imma. That structure has a formation energy of −1.123 eV per atom and 13.7 Å³ per atom, and is listed with 10 atoms in its primitive cell. On its own mesh of k-points, that structure's gap is zero in r²SCAN.", "No lower state came from starting with parallel or opposed spins."]}, "run_times": {"relaxation_and_ground_state": ["The learned potential PET-MAD, first guess at the structure, which DFT may not use (5 atoms): 13 s on 4 vCPUs (AMD EPYC).", "r²SCAN single point, 11 runs: from 6 s (5 atoms, 500 k-points, light settings) to 30 s (10 atoms, 216 k-points, spin-polarised, light settings) on 4 vCPUs (Intel Xeon), summing to 2.5 min.", "r²SCAN relaxation (5 atoms, 9×9×9 k-mesh, 5 steps): 13 s on 4 vCPUs (Intel Xeon).", "r²SCAN single point with band energies (5 atoms, 686 k-points, bands at 140 k-points): 13 s on 4 vCPUs (Intel Xeon).", "Together these used 13 vCPU-minutes."]}}